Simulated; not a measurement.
{"property": "capture of carriers at a defect's level", "host": "θ-Al₂O₃", "formula": "Al2O3", "space_group": "C2/m", "defect": "N on a site of O", "symbol": "N_O", "level": "(0/-1)", "lies_on": "site 3 of O's 3 kinds (3 Al at a mean 1.79 Å in the crystal)", "method": "Every value is calculated by DFT, and not measured, in our plane-wave PAW DFT code. Each is under its method's name: the screened hybrid HSE06; DD-r²SCAN, which is r²SCAN with a share of 1/ε∞ = 0.332 of unscreened exact exchange; the middle-range hybrid HISS; or plain r²SCAN, whose gap is too narrow. The cell has 190 sites, on r²SCAN's lattice, with one mean-value k-point and smooth cutoffs centred on 510 eV (HSE06 and HISS) and 540 eV (DD-r²SCAN and r²SCAN). Each charge's start came from a search of many sites, shapes and spins in r²SCAN and HSE06, on an earlier build. HSE06 relaxed those starts. To find two states that a downhill path joins, one charge's structure is then given the other charge and relaxed. Each method relaxed both states at those spins, and followed each along the line through the minima, with closed shells kept unpolarised. Lower electronic states were searched for at both minima's structures, and not at the other points. The points take a looser SCF tolerance than the default, which moved a test's energy by under 0.2 meV. Where the carrier leaves its orbital on the defect, the difference of the two curves is extended as a straight line. Levels have Kumagai and Oba's correction (Phys. Rev. B 89, 195205), and count from that method's own band edges. The ions beyond the cell are added, as a second vibration that a point charge displaces, to the relaxation energies, Huang–Rhys factors, light, barriers and cross-sections. Cross-sections follow Alkauskas, Yan and Van de Walle (Phys. Rev. B 90, 075202), on each method's anharmonic curves. All take HSE06's electron–phonon coupling with the bands within 26 meV of the edge, uncorrected for the cell's charge, and a point charge's Sommerfeld factor at HSE06's harmonic mean mass. That analysis is by our own code. There is no spin–orbit coupling, dispersion term, vibrational entropy or narrowing of the gap by vibrations.", "lab_check": {"result": "This kind missed most of the marks that were set before it was compared with measurements. Only its levels passed. The figures are HSE06's, mostly for Si, Ge and GaN, and no gate oxide or silicon nitride was checked.", "levels": "Passed in HSE06 and DD-r²SCAN, and missed in the other two. 55 of 57 were found, and missed by 0.13 eV on average (10% of the gap), and by up to 0.67. DD-r²SCAN's missed by 0.13, HISS's by 0.18 and r²SCAN's by 0.28. Differences within a host missed by 0.14 eV, which is 90% of their mean size, though those over 0.2 eV had the right sign in 93% of pairs. The only three in oxides (Ga₂O₃ and ZnO) were all about 0.4 eV too shallow (34 to 71% of their depth). HSE06's gaps of GaN and AlN are 8% too narrow, and the other hybrids' 5 to 16% too wide. Oxides' gaps may be further off.", "relaxation_energies": "Missed. 20 were too large by 0.17 eV on average (53% of the measured mean), as an offset and not a factor, and the other hybrids' were larger still. In GaN about 0.07 eV of that comes from how the measured ones are defined. Changes within a host were good to 28%, and those over 0.1 eV had the right sign in 96% of pairs. Ten phonon energies were 37% too low, largely as they leave out the ions beyond the cell.", "light": "Missed. All 16 energies were too low, by 0.45 eV on average (17%; DD-r²SCAN's missed by 12% and HISS's by 11%) and by up to 1.3 in ZnO, though changes over 0.2 eV within a host all had the right sign. Ten widths in GaN were within 11% on average, but their order was unreliable.", "cross_sections": "Missed badly. 30 of 44 got a value. The 16 that release under three times their relaxation energy were off by a median factor of 10, and by up to 10⁵. The other 14 were off by a median factor of about 6,000, and by up to 10¹⁰ or more, nearly all too low, as were all 7 at attractive centres.", "barriers": "Missed. The cross-sections' own had a value for only 11, which missed by 0.02 eV on average, or as much as their size. Of the 16 classical barriers on the curves, 8 were under 0.1 eV, and the rest were 0.12 to 2.3 eV. So a high barrier or a small cross-section here doesn't show that the real capture is slow."}, "known_error": "A random sample, of 69 levels of 25 defects, was repeated in HSE06 in a cell about twice as large, at one k-point. In gaps over 2 eV the levels moved by 0.3% of the gap on average, the relaxation energies by 1.5% of their mean and the barriers by 5% of theirs. In narrower gaps those were 1.3%, 7% and 27%, the last mostly in a few cases. Cross-sections typically moved under twofold, but at worst by over 10⁵ (in Ge). By the later, fuller set of those repeats, about one in nine distances between the minima, and one in seven Huang–Rhys factors, moved by 10% or more. Searching 26 crossings in all coordinates changed their barriers by about 20% of their mean, and lowered 5 by over 0.1 eV. In a small cell, VASP's HSE06 repeated 172 sums of the two relaxation energies to 0.3% of their mean in the wider gaps, and to 0.5% in the narrower. In one more it ended in another electronic state, and was 55% higher. A barrier that rests on an extended curve is rough. Searching 61 defects again, with three times the random moves, found a lower state at 7 of their 183 stable charges (4%).", "definitions": "Q is the mass-weighted distance along the straight line from the higher charge's minimum (x = 0) to the lower's (x = 1). A charge's relaxation energy is its energy at the other's structure above its own minimum. Its phonon energy is from the cell's curvature along Q about that minimum, and its Huang–Rhys factor counts the phonons in its relaxation. A barrier on the curves is the least classical energy at which the two states meet, with the carrier at its band's edge. Tunnelling or a crossing off the line can make a real activation energy far lower, and a repulsive centre's field adds to it. Marcus's is (released − λ)²/4λ, for the mean relaxation energy λ, where the two are within twofold. A capture is inverted if it releases more than the final charge's relaxation energy. Light's energies are vertical ones, between the level and that band's edge. They're given where they lie in the gap and both charges keep the carrier on the defect, and don't show that it glows. A width is at half height, for a Gaussian. It takes one vibration along the line for all those in the cell, and so is narrower than they would give wherever soft and stiff ones both take part. A cross-section is for direct capture by many phonons alone, into one final structure, and is the coefficient over √(3kT/m), with the density-of-states mass. It leaves out capture through excited or hydrogen-like states, other vibrations, Auger capture and light, so a real one can be far larger. The carrier is taken to be in its band, though many oxides trap holes by themselves. A host's atom between the sites, with an empty site beside it, has sometimes just swung aside by about 1 Å, with its bonds whole. A small v is a vacancy.", "notes_with_values_in_HSE06_unless_they_name_another_method": ["Some of these results are doubtful; see the notes after them."], "band_gap_eV": {"HSE06": 6.58, "DD-r²SCAN": 8.65, "HISS": 7.84, "r²SCAN": 5.57}, "level_above_valence_band_eV": {"HSE06": 3.27, "DD-r²SCAN": 4.59, "HISS": 4.03, "r²SCAN": 2.49}, "distance_between_the_minima_u½Å": {"HSE06": 1.34, "DD-r²SCAN": 1.35, "HISS": 1.35, "r²SCAN": 1.32}, "longest_move_of_an_atom_Å": {"HSE06": 0.15, "DD-r²SCAN": 0.14, "HISS": 0.14, "r²SCAN": 0.15}, "part_of_each_relaxation_energy_from_ions_beyond_the_cell_eV": 0.37, "states": [{"charge": 0, "net_spin_μB": 1, "structure_in_HSE06": "One N lies on a 3-fold site of O, with 3 Al at 1.82 to 1.91 Å.", "relaxation_energy_eV": {"HSE06": 1.29, "DD-r²SCAN": 1.38, "HISS": 1.38, "r²SCAN": 1.24}, "phonon_energy_meV": {"HSE06": 65, "DD-r²SCAN": 67, "HISS": 67, "r²SCAN": 64}, "Huang_Rhys_factor": {"HSE06": 18.0, "DD-r²SCAN": 19.0, "HISS": 19.0, "r²SCAN": 17.0}}, {"charge": -1, "net_spin_μB": 0, "structure_in_HSE06": "One N lies on a 3-fold site of O, with 3 Al at 1.74 to 1.80 Å.", "relaxation_energy_eV": {"HSE06": 1.33, "DD-r²SCAN": 1.4, "HISS": 1.41, "r²SCAN": 1.29}, "phonon_energy_meV": {"HSE06": 68, "DD-r²SCAN": 71, "HISS": 71, "r²SCAN": 68}, "Huang_Rhys_factor": {"HSE06": 18.0, "DD-r²SCAN": 18.0, "HISS": 18.0, "r²SCAN": 17.0}}], "electron_capture": {"reaction": "N_O(0) + e⁻ → N_O(-1)", "centre": "neutral", "energy_released_eV": {"HSE06": 3.31, "DD-r²SCAN": 4.06, "HISS": 3.8, "r²SCAN": 3.08}, "Marcus's_barrier_eV": {"HSE06": 0.76, "DD-r²SCAN": 1.28, "HISS": 1.03, "r²SCAN": 0.65}, "emitted_light_eV": {"HSE06": 1.97, "DD-r²SCAN": 2.65, "HISS": 2.39, "r²SCAN": 1.78}, "its_width_at_0_K_eV": {"HSE06": 0.75, "DD-r²SCAN": 0.78, "HISS": 0.78, "r²SCAN": 0.74}, "absorbed_light_that_frees_the_carrier_eV": {"HSE06": 4.6, "DD-r²SCAN": 5.44, "HISS": 5.19, "r²SCAN": 4.32}, "doubts_on_the_cross_section": "With the coupling at N_O(0) instead, HSE06 gives 5.9e-23 cm².", "direct_multiphonon_cross_section_at_300_K_cm²": {"HSE06": 9e-22, "DD-r²SCAN": "under 1e-24", "HISS": 1.5e-23, "r²SCAN": 5.5e-21}, "in_HSE06": {"coupling_eV_per_u½Å": 0.0082, "coupling_taken_at": "N_O(-1)", "Sommerfeld_factor_at_300_K": 1.0, "coefficient_at_300_K_cm³_per_s": 1.7e-14, "cross_section_cm²": {"150 K": 5.6e-22, "450 K": 2.8e-21}, "its_activation_energy_near_300_K_eV": 0.05}}, "hole_capture": {"reaction": "N_O(-1) + h⁺ → N_O(0)", "centre": "attractive", "energy_released_eV": {"HSE06": 3.27, "DD-r²SCAN": 4.59, "HISS": 4.03, "r²SCAN": 2.49}, "barrier_rests_on_an_extended_curve_in": "r²SCAN", "Marcus's_barrier_eV": {"HSE06": 0.73, "DD-r²SCAN": 1.84, "HISS": 1.24, "r²SCAN": 0.3}, "emitted_light_eV": {"HSE06": 1.98, "DD-r²SCAN": 3.22, "HISS": 2.65, "r²SCAN": 1.25}, "its_width_at_0_K_eV": {"HSE06": 0.74, "DD-r²SCAN": 0.77, "HISS": 0.77, "r²SCAN": 0.71}, "absorbed_light_that_frees_the_carrier_eV": {"HSE06": 4.6, "DD-r²SCAN": 6.0, "HISS": 5.45, "r²SCAN": 3.79}, "doubts_on_the_cross_section": "An attractive centre often captures much faster through its hydrogen-like states.", "direct_multiphonon_cross_section_at_300_K_cm²": {"HSE06": 6.7e-19, "DD-r²SCAN": "under 1e-24", "HISS": 6.9e-22, "r²SCAN": 5.3e-16}, "in_HSE06": {"coupling_eV_per_u½Å": 0.024, "coupling_taken_at": "N_O(0)", "Sommerfeld_factor_at_300_K": 39.0, "coefficient_at_300_K_cm³_per_s": 3e-12, "cross_section_cm²": {"150 K": 6.8e-19, "450 K": 1.5e-18}, "its_activation_energy_near_300_K_eV": 0.03}}, "agreement_between_methods": {"the_level_lies": {"in the gap's lower half": "HSE06 and r²SCAN", "in the gap's upper half": "DD-r²SCAN and HISS"}, "the_lower_barrier_on_the_curves_is": {"the electron's": "HSE06, DD-r²SCAN and HISS", "the hole's": "r²SCAN"}, "the_electron's_capture_is": {"inverted": "HSE06, DD-r²SCAN, HISS and r²SCAN"}, "the_hole's_capture_is": {"inverted": "HSE06, DD-r²SCAN, HISS and r²SCAN"}, "range_of_λ_among_the_hybrids_as_percent_of_its_mean": 6}, "atoms_in_HSE06": {"orbital_that_takes_the_carrier": "By Löwdin's projections at x = 0.5 and one k-point, which can make like atoms differ, it has 76% on N1 (mostly p), and 0% on the half of the atoms that is furthest from the defect.", "bonds_and_near_distances_that_change_most_Å_from_0_to_-1": ["Al3–N1 1.906 → 1.799", "Al2–N1 1.825 → 1.743", "Al1–N1 1.825 → 1.743", "Al3–O4 1.906 → 1.967", "Al3–O3 2.017 → 2.077", "Al3–O2 2.017 → 2.075"], "columns": "atom | place at x = 0, in Å from the defect's middle | move to x = 1, in Å | moments at x = 0 and 1, in μB | Bader charges likewise", "nearest_atoms": ["N1 | 0.00 0.00 0.00 | 0.03 0.00 0.01 | 0.73 0.00 | -1.70 -2.40", "Al1 | -0.99 -1.50 -0.32 | 0.07 0.07 0.01 | 0.04 0.00 | 2.55 2.54", "Al2 | -0.99 1.50 -0.32 | 0.07 -0.07 0.01 | 0.04 0.00 | 2.55 2.54", "Al3 | 1.88 0.00 0.30 | -0.07 0.00 -0.04 | 0.03 0.00 | 2.58 2.57", "O1 | -0.54 0.00 2.55 | -0.04 0.00 0.15 | 0.05 0.00 | -1.70 -1.73", "O2 | 1.70 1.47 1.67 | 0.01 0.03 0.02 | 0.00 0.00 | -1.73 -1.73", "O3 | 1.70 -1.47 1.67 | 0.01 -0.03 0.02 | 0.00 0.00 | -1.73 -1.73", "O4 | 3.68 0.00 0.93 | -0.03 0.00 0.01 | 0.00 0.00 | -1.73 -1.73"]}, "curves_in_HSE06": {"columns": "x | Q in u½Å | the cell's energy in eV above its own minimum, of N_O(0) | of N_O(-1). Brackets mark a point that the curve leaves out, as one charge's electrons are changing their state there or before it, and a dash one that wasn't obtained.", "points": ["-1.73 | -2.32 | 2.595 | 6.566", "-0.82 | -1.10 | 0.596 | 3.085", "-0.39 | -0.53 | 0.138 | 1.842", "0.00 | 0.00 | 0.000 | 0.968", "0.25 | 0.34 | 0.057 | 0.550", "0.50 | 0.67 | 0.230 | 0.247", "1.00 | 1.34 | 0.929 | 0.000", "1.38 | 1.85 | 1.773 | 0.145", "1.76 | 2.37 | 2.921 | 0.607", "2.15 | 2.89 | (4.272) | 1.409", "2.55 | 3.43 | – | 2.610"]}, "host_crystal": {"primitive_cell_Å": ["0.0000 2.9100 0.0000", "-1.3533 0.0000 5.4554", "5.9045 -1.4550 -0.0128"], "supercell_matrix": [[4, -1, 0], [1, -1, -2], [3, 2, 1]], "nearest_image_Å": 12.9, "means_over_directions_in_r²SCAN": {"optical_permittivity": 3.01, "static_permittivity": 8.41, "mean_longitudinal_optical_phonon_meV": 105}, "masses_of_one_band_and_valley_in_HSE06": {"electron": {"density_of_states": 0.38, "harmonic_mean": 0.38}, "hole": {"density_of_states": 6.6, "harmonic_mean": 4.1}}}, "notes_on_the_results": {"notes_with_values_in_HSE06_unless_they_name_another_method": ["This N_O(-1) lies 0.62 eV above the lowest that was found at that charge, which lies on site 2 of O's 3 kinds (4 Al at a mean 1.93 Å in the crystal). The level between the two charges' lowest states, which needs a change of site, is at 2.65 eV from the valence band's edge."]}, "run_times": ["HSE06 relaxation and search for lower electronic states in our DFT code, 4 runs (190 atoms): 17 to 33 s each on one H100.", "HSE06 in our DFT code: both charges' relaxations, the points of both curves, and the searches for lower electronic states (190 atoms): 137 s on one H100.", "HSE06 relaxation of the perfect supercell, and band edges in the primitive cell, in our DFT code (190 atoms): 13 s on one H100.", "HSE06 electron–phonon couplings with the band edges in our DFT code (190 atoms): 114 s on one H100.", "DD-r²SCAN in our DFT code: both charges' relaxations, the points of both curves, and the searches for lower electronic states (190 atoms): 271 s on one H100.", "DD-r²SCAN relaxation of the perfect supercell, and band edges in the primitive cell, in our DFT code (190 atoms): 14 s on one H100.", "HISS in our DFT code: both charges' relaxations, the points of both curves, and the searches for lower electronic states (190 atoms): 180 s on one H100.", "HISS relaxation of the perfect supercell, and band edges in the primitive cell, in our DFT code (190 atoms): 23 s on one H100.", "r²SCAN in our DFT code: both charges' relaxations, the points of both curves, and the searches for lower electronic states (190 atoms): 607 s on 32 vCPUs (AMD EPYC 9755).", "r²SCAN relaxation of the perfect supercell, and band edges in the primitive cell, in our DFT code (190 atoms): 19 s on 32 vCPUs (AMD EPYC)."]}